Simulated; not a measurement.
{"formula": "LaPtAg", "space_group": "Cmcm", "property": "orbital make-up of the electronic states", "method": {"name": "r²SCAN, with Löwdin's projections of the states", "program": "our DFT code", "known_error": "In our tests on 61 crystals, our DFT code and VASP agreed within 0.05 eV on a centre and 1 point on a share nine times in ten, but another choice of orbitals often changes a share by 10 to 60% of itself, and typically moves a centre by 0.1 eV, or by 0.3 for an early metal's d and 0.7 for a metal's p."}, "notes": ["Our DFT code projects the states on free atoms' orbitals, made orthogonal by Löwdin's method, and our own script averages over energy, so counts and shares are approximate.", "A shell's centre is the mean energy of the middle 80% of its filled states, over all its element's atoms, and its marks are the means around their 10% and 90% points. Its count includes its share of the bonds, so a formally empty shell has one too.", "Energies are from the Fermi level, and states are counted down to −12 eV, or −17 for La 5d. A shell may have gaps between its marks, so its centre is a mean and needn't be a level. Weight in a distant band can pull a mark far out, and the centre too.", "Densities of states are of both spins, and are converged to about 5%, except beside narrow peaks and in dips. Those at the Fermi level are averaged over about 0.1 eV, so beside a steep edge they take in its tail.", "The rest of the states lies in shells that aren't named, such as most elements' outer s, or in no orbital, as between the atoms. Most metals' empty p shells aren't projected on, so their neighbours' counts and shares take in part of that weight.", "The d shell of La is wide enough to take in part of the neighbours' states, so its weight in the filled states and at the Fermi level can be too high.", "The f shell of La is empty in the free atom, so its count is mixed in from other states, and its weight in the filled states and at the Fermi level depends much on the projection.", "These states are calculated without spin–orbit coupling, which would split Pt 5d."], "caution": "The crystal's structure or ground state is in some doubt; see the notes after the results.", "values": {"filled_shells": {"La 5d": {"electrons_per_atom": 2.2, "centre_eV": -2.83, "lower_mark_eV": -5.2, "upper_mark_eV": -0.4}, "La 4f": {"electrons_per_atom": 0.2, "centre_eV": -2.57, "lower_mark_eV": -4.6, "upper_mark_eV": -0.4}, "Pt 5d": {"electrons_per_atom": 9.0, "centre_eV": -3.32, "lower_mark_eV": -4.7, "upper_mark_eV": -2.0}, "Ag 4d": {"electrons_per_atom": 9.8, "centre_eV": -4.67, "lower_mark_eV": -5.3, "upper_mark_eV": -3.7}}, "states_at_the_fermi_level_per_eV_per_atom": 0.51, "mean_states_per_eV_per_atom_in_ranges_from_the_fermi_level": {"−1.5 to 0 eV": 0.38, "−0.3 to 0 eV": 0.44, "0 to 0.3 eV": 0.54, "0 to 1.5 eV": 0.55}, "shares_at_the_fermi_level_percent": {"La 5d": 50, "Pt 5d": 10, "La 4f": 5, "Ag 4d": 2, "the rest": 34}, "states_at_the_fermi_level_per_eV_per_atom_of_its_element": {"La 5d": 0.77, "La 4f": 0.083, "Pt 5d": 0.15, "Ag 4d": 0.023}}, "structure": {"cell": {"a": 3.859, "b": 17.685, "c": 4.121}, "sites": [["La", "4c", 0, 0.1047, 0.25], ["Pt", "4c", 0, 0.4454, 0.25], ["Ag", "4c", 0, 0.2844, 0.25]], "relaxed_in": "r²SCAN", "starting_structure": "a calculated one from the Alexandria database"}, "ground_state": {"method": "r²SCAN", "program": "our DFT code", "energy_above_hull_meV_per_atom": 42, "magnetic_order": "none"}, "notes_on_the_results": {"notes": ["Within 1.5 eV of the Fermi level the density of states, per eV and atom and averaged over about 0.1 eV, is highest (0.61) at +0.95 eV. Within 1.5 eV of the Fermi level it is lowest (0.25) at −0.60 eV.", "The remaining notes are on the crystal's structure and ground state.", "The crystal lies 42 meV per atom above another structure of this formula, one built by analogy with a form of LaPtGa, in space group Pnma."]}, "run_times": {"this_property": ["Our DFT code, r²SCAN single point with density of states (6 atoms, 900 k-points, 4,624-point k-mesh for the density of states): 33 s on 16 vCPUs (AMD EPYC)."]}}